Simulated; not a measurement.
{"formula": "LaNi3CuAl", "space_group": "P2/m", "property": "Bader charges", "method": {"name": "r²SCAN, with Bader's analysis of the density", "program": "our DFT code", "known_error": "In our tests on over 100 crystals, our DFT code's and VASP's mean charges of an element differed by 0.01 e in the median, and by about 0.3 e at most, in perchlorates, where our DFT code's match a calculation with all the electrons."}, "notes": ["Sites are numbered by element in the order of the structure's list, and are given only where an element's atoms differ by 0.05 e or more.", "A Bader charge is not an oxidation state: in a salt it's usually smaller, and in an alloy it also counts how the atoms share the space.", "Our own script averages the atoms' charges, and gives any maximum of the density on a bond between two like atoms of a non-metal or metalloid to those atoms.", "Electrons between the atoms, as in an electride, count as an atom's unless the density has a maximum there."], "caution": "The crystal's structure or ground state is in some doubt; see the notes after the results.", "values": {"mean_charges_e": {"La": 1.41, "Ni": -0.78, "Cu": -0.56, "Al": 1.48}, "charges_of_unlike_sites_e": {"Ni1": -0.74, "Ni2": -0.8}, "mean_basin_volumes_Å3": {"La": 20.1, "Ni": 15.4, "Cu": 15.6, "Al": 8.5}}, "structure": {"cell": {"a": 4.973, "b": 4.042, "c": 5.092, "beta": 118.11}, "sites": [["La", "1a", 0, 0, 0], ["Ni", "1f", 0, 0.5, 0.5], ["Ni", "2m", 0.3265, 0, 0.6568], ["Cu", "1e", 0.5, 0.5, 0], ["Al", "1h", 0.5, 0.5, 0.5]], "relaxed_in": "r²SCAN", "starting_structure": "a calculated one from the Materials Project"}, "ground_state": {"method": "r²SCAN", "program": "our DFT code", "energy_above_hull_meV_per_atom": 22, "magnetic_order": "none"}, "notes_on_the_results": {"notes": ["The remaining notes are on the crystal's structure and ground state.", "Learned potentials relaxed some other structures of this formula and put them higher, and DFT didn't calculate them, so one may still be lower."]}, "run_times": {"this_property": ["Our DFT code, r²SCAN single point with Bader charges (6 atoms, 960 k-points): 50 s on 4 vCPUs (AMD EPYC)."]}}